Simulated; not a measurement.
{"formula": "Cu3TaTe4", "space_group": "P-43m", "property": "point defect", "of": {"defect": "N on Te's site"}, "method": {"name": "r²SCAN+rVV10 supercell at one k-point, searched from several starting structures in PBEsol, corrected for its size, and set against HSE06's band edges", "program": "VASP 6.6.1, with our DFT code for the band edges and the permittivity, and pydefect 0.10.1 for the correction", "known_error": "Twenty-four acceptors' levels were 0.26 eV from measured ones on average, and mostly too deep; formation energies were 0.5 eV off for Schottky and Frenkel pairs, nearly all in halides, and a like calculation of neutral oxygen vacancies was 0.8 eV off."}, "notes": ["Charges from +1 to −1 were calculated, in a supercell of 48 atoms whose images lie 10.2 Å apart. There, at one mean-value k-point, away from Γ, VASP relaxed eight defect structures with PBEsol, and then, with r²SCAN+rVV10, the best at each charge that the defect held. A relaxation stops, often at its first step in the second functional, once it is predicted to gain under 4 meV more in the first or 8 meV in the second, and that gain is counted. One that runs out of steps may have up to 50 meV left. The size correction (after Kumagai and Oba) uses a static permittivity of 9.2.", "N₂ is taken as no richer than at 1000 K and 1 bar, and all else is at 0 K.", "The remaining notes are on the crystal's structure and ground state.", "r²SCAN+rVV10 puts Cu's and Ag's filled d levels too high, so such a compound's gap is typically 0.6 to 1.1 eV too narrow, and can close."], "caution": "Some of these results are doubtful; see the notes after them.", "values": {"host_band_gap_eV": 1.72, "stable_charges": [0, -1], "transition_levels": [{"charges": "0/-1", "above_valence_band_eV": 0.19, "below_conduction_band_eV": 1.52, "kind": "probably a shallow acceptor"}], "formation_energy_with_fermi_level_at_valence_band_top_eV": {"0": 2.75, "-1": 2.94}, "formation_energy_with_fermi_level_in_mid_gap_eV": 2.09, "growth_for_these_energies": {"favours_the_defect": "most", "chemical_potentials_from_elements_at_0_K_eV": {"N": -1.03, "Te": -0.07}, "in_equilibrium_with": ["N₂ gas at 1000 K and 1 bar", "solid Cu₅Te₄ from our own calculations", "solid TaN from the Materials Project"]}, "unpaired_electrons": {"0": 1, "-1": 0}}, "structure": {"cell": {"a": 5.903}, "sites": [["Cu", "3c", 0, 0.5, 0.5], ["Ta", "1b", 0.5, 0.5, 0.5], ["Te", "4e", 0.2409, 0.2409, 0.2409]], "relaxed_in": "r²SCAN+rVV10", "starting_structure": "a calculated one from the Materials Project"}, "ground_state": {"method": "r²SCAN+rVV10", "program": "our DFT code", "energy_above_hull_meV_per_atom": 0, "magnetic_order": "none"}, "notes_on_the_results": {"notes": ["Aligned by the mean electrostatic potential, HSE06's valence-band top lies 0.35 eV below r²SCAN+rVV10's, and its conduction-band bottom 0.12 eV above r²SCAN+rVV10's, whose gap is 1.25 eV with the supercell's settings. These values leave out spin–orbit coupling, which narrows the ground state's gap by 0.09 eV. Unless it is said below, a deep level stays put while those edges move, so its depth changes by that edge's shift.", "At a charge of 0 the hole has a wide orbital made of the band's own states, so that hole's energy is counted from the valence-band top, and moves with it from r²SCAN to HSE06.", "At a charge of −1, it has 1 Ta at 1.87 Å and 3 Cu at 2.05 Å, where Te had 3 Cu at 2.59 Å and 1 Ta at 2.65 Å, and lies 0.8 Å off the site. At a charge of 0, with one unpaired electron and 36% of the atoms' spin on two Cu, two Te and one N, it has 1 Ta at 1.87 Å and 3 Cu at 2.04 Å, where Te had 3 Cu at 2.59 Å and 1 Ta at 2.65 Å, and lies 0.8 Å off the site.", "The following capture's numbers are only for information, and aren't settled, since a carrier has a wide orbital, which so small a cell confines. At a charge of 0 the defect can capture an electron from the conduction-band bottom, which frees 1.52 eV. The atoms then move, by 1.2 amu^½ Å in mass-weighted distance, and give 0.03 eV to phonons, so the emission peaks at 1.50 eV. They relax too little within the cell for the phonons' energy to be told from noise, but by a classical estimate the band is 0.09 eV wide at half its height at 300 K. As it came, that energy is 17 meV, for a Huang–Rhys factor of 1.7, which is only for information. The two states' parabolas cross 20.1 eV up, which is the classical barrier to capture without light. Any error in HSE06's gap passes into these energies.", "The level (0/−1) is probably shallow, since nearly all of its depth is the correction for the cell's size. Only the nearest neighbours are listed, so longer bonds may be left out."]}, "run_times": {"this_property": ["Our DFT code, r²SCAN single point, 2 runs (8 atoms): 6 s (54 k-points) and 14 s (256 k-points) on 4 vCPUs.", "Our DFT code, r²SCAN single point with band energies, 3 runs (8 atoms): from 7 s (5×5×5 k-mesh, bands at 4 k-points) to 19 s (54 k-points, bands at 29 k-points) on 4 vCPUs, summing to 38 s.", "Our DFT code, HSE06 single point with band energies (8 atoms, 5×5×5 k-mesh, bands at 6 k-points): 1.9 min on 16 vCPUs (Intel Xeon).", "Our DFT code, r²SCAN DFPT Γ-point phonons, permittivity and Born charges with their ground state (8 atoms, 5×5×5 k-mesh, further k-points of its own for the field's response): 22 s on 16 vCPUs (AMD EPYC).", "pydefect, finite-size charge corrections, 9 runs: 2 to 3 s each on 4 vCPUs, summing to 20 s.", "Its runs, timed or not, include those on the perfect crystal, and any on an element, but not those behind its hull of competing phases."]}}